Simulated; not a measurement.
{"series": "Ions by the loss of L from TiCl4L (L neutral), in the gas", "what_changes": "the ligand L", "about": "These values are gathered from the members' own records, and the series may have further members that aren't given here. A pair of members is compared in the methods that have both. The methods disagree on it if two put it in opposite orders, each by more than any stated margin, and it's otherwise too close to tell if one is within that margin. Signs are counted likewise. A percentage is null where the mean size is within the margin. Agreement between methods doesn't show that they're right.", "quantities": [{"quantity": "the threshold at 0 K of dissociative ionisation, in eV", "methods_and_checks": ["A threshold is the least energy that an electron has to bring for the parts at rest, with no barrier or resonance calculated, and a negative one means that the step gives out energy. Single points in PySCF, in a triple-zeta basis with diffuse functions (quadruple zeta for CCSD(T)), on ωB97X-D3(BJ) structures, with a shared spin–orbit shift and, unless the value is vertical, zero-point energy. A member may never have been made. Each ion has the lowest form that any start reached. Other isomers weren't searched for, and may lie lower. The check that follows covers only the members that are marked as within it. On 16 measured thresholds of dissociative ionisation (of halomethanes, three hydrides and three carbonyls), ωB97M-V is off by a mean of 0.25 eV (2.1%), which passes the limit of 3% that was set beforehand, as do its trends."], "members": [{"member": "e⁻ + TiCl4(CO) → TiCl4⁺ + CO + 2 e⁻ (L = CO, carbonyl)", "ωB97M-V": 11.3, "PBE0-D3(BJ)": 11.19, "r²SCAN-D4": 11.14, "B2GP-PLYP-D3(BJ)": 11.31, "CCSD(T)": 11.37}, {"member": "e⁻ + TiCl4(PH3) → TiCl4⁺ + PH3 + 2 e⁻ (L = PH3, phosphine)", "ωB97M-V": 11.44, "PBE0-D3(BJ)": 11.39, "r²SCAN-D4": 11.27, "B2GP-PLYP-D3(BJ)": 11.53, "CCSD(T)": 11.54}, {"member": "e⁻ + TiCl4(PMe3) → TiCl4⁺ + PMe3 + 2 e⁻ (L = PMe3, trimethylphosphine)", "ωB97M-V": 12.14, "PBE0-D3(BJ)": 12.1, "r²SCAN-D4": 11.94, "B2GP-PLYP-D3(BJ)": 12.25}, {"member": "e⁻ + TiCl4(AsH3) → TiCl4⁺ + AsH3 + 2 e⁻ (L = AsH3, arsine)", "ωB97M-V": 11.33, "PBE0-D3(BJ)": 11.26, "r²SCAN-D4": 11.13, "B2GP-PLYP-D3(BJ)": 11.45, "CCSD(T)": 11.4}, {"member": "e⁻ + TiCl4(NH3) → TiCl4⁺ + NH3 + 2 e⁻ (L = NH3, ammine)", "ωB97M-V": 11.98, "PBE0-D3(BJ)": 11.82, "r²SCAN-D4": 11.76, "B2GP-PLYP-D3(BJ)": 11.93, "CCSD(T)": 12.05}, {"member": "e⁻ + TiCl4(NMe3) → TiCl4⁺ + NMe3 + 2 e⁻ (L = NMe3, trimethylamine)", "ωB97M-V": 12.04, "PBE0-D3(BJ)": 11.85, "r²SCAN-D4": 11.77, "B2GP-PLYP-D3(BJ)": 12.08}, {"member": "e⁻ + TiCl4(py) → TiCl4⁺ + pyridine + 2 e⁻ (L = py, pyridine)", "ωB97M-V": 11.97, "PBE0-D3(BJ)": 11.82, "r²SCAN-D4": 11.76, "B2GP-PLYP-D3(BJ)": 12.02}, {"member": "e⁻ + TiCl4(NCMe) → TiCl4⁺ + MeCN + 2 e⁻ (L = NCMe, acetonitrile)", "ωB97M-V": 11.69, "PBE0-D3(BJ)": 11.55, "r²SCAN-D4": 11.5, "B2GP-PLYP-D3(BJ)": 11.7, "CCSD(T)": 11.78}, {"member": "e⁻ + TiCl4(OH2) → TiCl4⁺ + H2O + 2 e⁻ (L = OH2, aqua)", "ωB97M-V": 11.64, "PBE0-D3(BJ)": 11.44, "r²SCAN-D4": 11.43, "B2GP-PLYP-D3(BJ)": 11.57, "CCSD(T)": 11.69}, {"member": "e⁻ + TiCl4(OMe2) → TiCl4⁺ + Me2O + 2 e⁻ (L = OMe2, dimethyl ether)", "ωB97M-V": 11.73, "PBE0-D3(BJ)": 11.51, "r²SCAN-D4": 11.5, "B2GP-PLYP-D3(BJ)": 11.73}, {"member": "e⁻ + TiCl4(thf) → TiCl4⁺ + THF + 2 e⁻ (L = thf, tetrahydrofuran)", "ωB97M-V": 11.93, "PBE0-D3(BJ)": 11.71, "r²SCAN-D4": 11.69, "B2GP-PLYP-D3(BJ)": 11.94}, {"member": "e⁻ + TiCl4(SMe2) → TiCl4⁺ + Me2S + 2 e⁻ (L = SMe2, dimethyl sulfide)", "ωB97M-V": 11.81, "PBE0-D3(BJ)": 11.72, "r²SCAN-D4": 11.63, "B2GP-PLYP-D3(BJ)": 11.89}], "agreement": {"margin": 0.05, "all methods": {"on_each_member's_sign": {"agree": 12, "disagree": 0}, "on_each_pair's_order": {"agree": 55, "disagree": 0, "too_close_to_tell": 11}}, "PBE0-D3(BJ) against ωB97M-V": {"on_each_member's_sign": {"agree": 12, "disagree": 0}, "on_each_pair's_order": {"agree": 56, "disagree": 0, "too_close_to_tell": 10}, "mean_difference": -0.137, "mean_absolute_difference_as_percent_of_the_mean_size": 1.2, "mean_absolute_difference_in_changes_between_members_as_percent_of_their_mean_size": 23.2}, "r²SCAN-D4 against ωB97M-V": {"on_each_member's_sign": {"agree": 12, "disagree": 0}, "on_each_pair's_order": {"agree": 58, "disagree": 0, "too_close_to_tell": 8}, "mean_difference": -0.207, "mean_absolute_difference_as_percent_of_the_mean_size": 1.8, "mean_absolute_difference_in_changes_between_members_as_percent_of_their_mean_size": 10.9}, "B2GP-PLYP-D3(BJ) against ωB97M-V": {"on_each_member's_sign": {"agree": 12, "disagree": 0}, "on_each_pair's_order": {"agree": 57, "disagree": 0, "too_close_to_tell": 9}, "mean_difference": 0.0333, "mean_absolute_difference_as_percent_of_the_mean_size": 0.5, "mean_absolute_difference_in_changes_between_members_as_percent_of_their_mean_size": 21.3}, "CCSD(T) against ωB97M-V": {"on_each_member's_sign": {"agree": 6, "disagree": 0}, "on_each_pair's_order": {"agree": 13, "disagree": 0, "too_close_to_tell": 2}, "mean_difference": 0.075, "mean_absolute_difference_as_percent_of_the_mean_size": 0.6, "mean_absolute_difference_in_changes_between_members_as_percent_of_their_mean_size": 6.6}}}, {"quantity": "the threshold at 0 K of dissociative attachment, with the electron on what remains, in eV", "methods_and_checks": ["A threshold is the least energy that an electron has to bring for the parts at rest, with no barrier or resonance calculated, and a negative one means that the step gives out energy. Single points in PySCF, in a triple-zeta basis with diffuse functions (quadruple zeta for CCSD(T)), on ωB97X-D3(BJ) structures, with a shared spin–orbit shift and, unless the value is vertical, zero-point energy. A member may never have been made. Each ion has the lowest form that any start reached. Other isomers weren't searched for, and may lie lower. Thresholds of attachment aren't checked against measurements."], "members": [{"member": "e⁻ + TiCl4(CO) → TiCl4⁻ + CO (L = CO, carbonyl)", "note": "ωB97M-V is 0.38 eV from CCSD(T) for this value, so the main value is unsure. CCSD(T) is unsure, since its triples move it by 0.74 eV for this value.", "ωB97M-V": -3.12, "PBE0-D3(BJ)": -2.79, "r²SCAN-D4": -2.42, "B2GP-PLYP-D3(BJ)": -2.62, "CCSD(T)": -2.74}, {"member": "e⁻ + TiCl4(PH3) → TiCl4⁻ + PH3 (L = PH3, phosphine)", "note": "ωB97M-V is 0.41 eV from CCSD(T) for this value, so the main value is unsure. CCSD(T) is unsure, since its triples move it by 0.74 eV for this value.", "ωB97M-V": -2.99, "PBE0-D3(BJ)": -2.59, "r²SCAN-D4": -2.29, "B2GP-PLYP-D3(BJ)": -2.39, "CCSD(T)": -2.58}, {"member": "e⁻ + TiCl4(PMe3) → TiCl4⁻ + PMe3 (L = PMe3, trimethylphosphine)", "note": "ωB97M-V lies 0.40 eV outside the other functionals' range for this value, so the main value is unsure. In smaller compounds of transition metals where it did so, CCSD(T) usually lay towards the others.", "ωB97M-V": -2.28, "PBE0-D3(BJ)": -1.88, "r²SCAN-D4": -1.62, "B2GP-PLYP-D3(BJ)": -1.68}, {"member": "e⁻ + TiCl4(AsH3) → TiCl4⁻ + AsH3 (L = AsH3, arsine)", "note": "ωB97M-V is 0.38 eV from CCSD(T) for this value, so the main value is unsure. CCSD(T) is unsure, since its triples move it by 0.76 eV for this value.", "ωB97M-V": -3.09, "PBE0-D3(BJ)": -2.72, "r²SCAN-D4": -2.42, "B2GP-PLYP-D3(BJ)": -2.48, "CCSD(T)": -2.71}, {"member": "e⁻ + TiCl4(NH3) → TiCl4⁻ + NH3 (L = NH3, ammine)", "note": "ωB97M-V is 0.38 eV from CCSD(T) for this value, so the main value is unsure. CCSD(T) is unsure, since its triples move it by 0.70 eV for this value.", "ωB97M-V": -2.45, "PBE0-D3(BJ)": -2.17, "r²SCAN-D4": -1.8, "B2GP-PLYP-D3(BJ)": -1.99, "CCSD(T)": -2.07}, {"member": "e⁻ + TiCl4(NMe3) → TiCl4⁻ + NMe3 (L = NMe3, trimethylamine)", "ωB97M-V": -2.38, "PBE0-D3(BJ)": -2.13, "r²SCAN-D4": -1.78, "B2GP-PLYP-D3(BJ)": -1.84}, {"member": "e⁻ + TiCl4(py) → TiCl4⁻ + pyridine (L = py, pyridine)", "ωB97M-V": -2.46, "PBE0-D3(BJ)": -2.17, "r²SCAN-D4": -1.8, "B2GP-PLYP-D3(BJ)": -1.91}, {"member": "e⁻ + TiCl4(NCMe) → TiCl4⁻ + MeCN (L = NCMe, acetonitrile)", "note": "ωB97M-V is 0.41 eV from CCSD(T) for this value, so the main value is unsure. CCSD(T) is unsure, since its triples move it by 0.72 eV for this value.", "ωB97M-V": -2.74, "PBE0-D3(BJ)": -2.44, "r²SCAN-D4": -2.06, "B2GP-PLYP-D3(BJ)": -2.23, "CCSD(T)": -2.33}, {"member": "e⁻ + TiCl4(OH2) → TiCl4⁻ + H2O (L = OH2, aqua)", "note": "ωB97M-V is 0.37 eV from CCSD(T) for this value, so the main value is unsure. CCSD(T) is unsure, since its triples move it by 0.71 eV for this value.", "ωB97M-V": -2.79, "PBE0-D3(BJ)": -2.54, "r²SCAN-D4": -2.12, "B2GP-PLYP-D3(BJ)": -2.35, "CCSD(T)": -2.42}, {"member": "e⁻ + TiCl4(OMe2) → TiCl4⁻ + Me2O (L = OMe2, dimethyl ether)", "ωB97M-V": -2.7, "PBE0-D3(BJ)": -2.47, "r²SCAN-D4": -2.06, "B2GP-PLYP-D3(BJ)": -2.2}, {"member": "e⁻ + TiCl4(thf) → TiCl4⁻ + THF (L = thf, tetrahydrofuran)", "ωB97M-V": -2.49, "PBE0-D3(BJ)": -2.28, "r²SCAN-D4": -1.87, "B2GP-PLYP-D3(BJ)": -1.99}, {"member": "e⁻ + TiCl4(SMe2) → TiCl4⁻ + Me2S (L = SMe2, dimethyl sulfide)", "note": "ωB97M-V lies 0.35 eV outside the other functionals' range for this value, so the main value is unsure. In smaller compounds of transition metals where it did so, CCSD(T) usually lay towards the others.", "ωB97M-V": -2.61, "PBE0-D3(BJ)": -2.26, "r²SCAN-D4": -1.93, "B2GP-PLYP-D3(BJ)": -2.04}], "agreement": {"margin": 0.05, "all methods": {"on_each_member's_sign": {"agree": 12, "disagree": 0}, "on_each_pair's_order": {"agree": 55, "disagree": 0, "too_close_to_tell": 11}}, "PBE0-D3(BJ) against ωB97M-V": {"on_each_member's_sign": {"agree": 12, "disagree": 0}, "on_each_pair's_order": {"agree": 56, "disagree": 0, "too_close_to_tell": 10}, "mean_difference": 0.305, "mean_absolute_difference_as_percent_of_the_mean_size": 11.4, "mean_absolute_difference_in_changes_between_members_as_percent_of_their_mean_size": 23.4}, "r²SCAN-D4 against ωB97M-V": {"on_each_member's_sign": {"agree": 12, "disagree": 0}, "on_each_pair's_order": {"agree": 58, "disagree": 0, "too_close_to_tell": 8}, "mean_difference": 0.661, "mean_absolute_difference_as_percent_of_the_mean_size": 24.7, "mean_absolute_difference_in_changes_between_members_as_percent_of_their_mean_size": 10.5}, "B2GP-PLYP-D3(BJ) against ωB97M-V": {"on_each_member's_sign": {"agree": 12, "disagree": 0}, "on_each_pair's_order": {"agree": 57, "disagree": 0, "too_close_to_tell": 9}, "mean_difference": 0.532, "mean_absolute_difference_as_percent_of_the_mean_size": 19.9, "mean_absolute_difference_in_changes_between_members_as_percent_of_their_mean_size": 19.9}, "CCSD(T) against ωB97M-V": {"on_each_member's_sign": {"agree": 6, "disagree": 0}, "on_each_pair's_order": {"agree": 13, "disagree": 0, "too_close_to_tell": 2}, "mean_difference": 0.388, "mean_absolute_difference_as_percent_of_the_mean_size": 13.6, "mean_absolute_difference_in_changes_between_members_as_percent_of_their_mean_size": 6.3}}}]}